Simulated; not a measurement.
{"formula": "CsPbPO4", "space_group": "Pnma", "property": "infrared spectrum", "method": {"name": "r²SCAN, from the harmonic vibrations at Γ and the Born charges", "program": "dft", "known_error": "In our tests of r²SCAN on 200 measured infrared and Raman lines of 41 crystals, half of the frequencies were within 1.6% and nine in ten within 7%, soft ones worst, but no intensity was compared with a measurement."}, "notes": ["By symmetry, the optical modes are 13Ag + 8B1g + 13B2g + 8B3g, seen in Raman spectra alone; 12B1u + 7B2u + 12B3u, seen in infrared spectra alone; and 8Au, seen in neither.", "Only a few kinds of bond are examined in naming a mode's motion, so it may also stretch others.", "The lines are at their harmonic, transverse frequencies. Stability away from Γ wasn't calculated. Intensities are areas, averaged over directions and for a mole of the formula as it's written. A relative one has the largest as 100, and is null where symmetry forbids the line. Brackets give the direction of the field that is absorbed. Only the main shares of the kinetic energy are given.", "The values leave out spin–orbit coupling.", "The remaining notes are on the crystal's structure and ground state.", "The gap in r²SCAN is typically 20 to 30% too narrow, by our tests.", "With spin–orbit coupling a gap in r²SCAN is usually too narrow, so it needn't be nearer the real one than the gap without."], "structure": {"cell": {"a": 9.956, "b": 5.672, "c": 9.092}, "sites": [["Cs", "4c", 0.0235, 0.25, 0.1492], ["Pb", "4c", 0.1582, 0.25, 0.593], ["P", "4c", 0.3336, 0.25, 0.9129], ["O", "4c", 0.3981, 0.25, 0.7599], ["O", "4c", 0.4432, 0.25, 0.0351], ["O", "8d", 0.2448, 0.0267, 0.9336]], "relaxed_in": "r²SCAN", "starting_structure": "a calculated one from the Materials Project"}, "values": {"infrared_active_lines": 31, "strongest_line_cm-1": 958, "its_intensity_km_per_mol": 1215, "total_intensity_km_per_mol": 4110, "highest_polar_longitudinal_frequency_cm-1": 1087, "lines": [{"frequency_cm-1": 34, "symmetry": "B3g", "relative_intensity": null, "raman_active": true, "kinetic_energy": "Pb 86%"}, {"frequency_cm-1": 34, "symmetry": "Au", "relative_intensity": null, "raman_active": false, "kinetic_energy": "Pb 83%"}, {"frequency_cm-1": 35, "symmetry": "B1g", "relative_intensity": null, "raman_active": true, "kinetic_energy": "Pb 87%"}, {"frequency_cm-1": 40, "symmetry": "B1u (∥ c)", "relative_intensity": 0, "raman_active": false, "kinetic_energy": "Cs 50%, Pb 40%"}, {"frequency_cm-1": 42, "symmetry": "Ag", "relative_intensity": null, "raman_active": true, "kinetic_energy": "Pb 60%, O 25%"}, {"frequency_cm-1": 43, "symmetry": "B2u (∥ b)", "relative_intensity": 6, "raman_active": false, "kinetic_energy": "O 58%, Pb 30%"}, {"frequency_cm-1": 43, "symmetry": "B2g", "relative_intensity": null, "raman_active": true, "kinetic_energy": "Cs 54%, Pb 36%"}, {"frequency_cm-1": 46, "symmetry": "B3u (∥ a)", "relative_intensity": 2, "raman_active": false, "kinetic_energy": "Cs 49%, Pb 40%"}, {"frequency_cm-1": 48, "symmetry": "Au", "relative_intensity": null, "raman_active": false, "kinetic_energy": "O 59%, Cs 27%"}, {"frequency_cm-1": 53, "symmetry": "Au", "relative_intensity": null, "raman_active": false, "kinetic_energy": "Cs 59%, O 31%"}, {"frequency_cm-1": 55, "symmetry": "Ag", "relative_intensity": null, "raman_active": true, "kinetic_energy": "Cs 95%"}, {"frequency_cm-1": 61, "symmetry": "B3u (∥ a)", "relative_intensity": 0, "raman_active": false, "kinetic_energy": "Cs 52%, Pb 42%"}, {"frequency_cm-1": 61, "symmetry": "Ag", "relative_intensity": null, "raman_active": true, "kinetic_energy": "Pb 50%, Cs 42%"}, {"frequency_cm-1": 65, "symmetry": "B1g", "relative_intensity": null, "raman_active": true, "kinetic_energy": "Cs 86%"}, {"frequency_cm-1": 68, "symmetry": "B2u (∥ b)", "relative_intensity": 3, "raman_active": false, "kinetic_energy": "Cs 58%, O 26%"}, {"frequency_cm-1": 71, "symmetry": "B3g", "relative_intensity": null, "raman_active": true, "kinetic_energy": "Cs 91%"}, {"frequency_cm-1": 72, "symmetry": "B2g", "relative_intensity": null, "raman_active": true, "kinetic_energy": "Cs 50%, Pb 38%"}, {"frequency_cm-1": 74, "symmetry": "B1u (∥ c)", "relative_intensity": 0, "raman_active": false, "kinetic_energy": "Cs 46%, Pb 44%"}, {"frequency_cm-1": 78, "symmetry": "B2g", "relative_intensity": null, "raman_active": true, "kinetic_energy": "Cs 57%, Pb 39%"}, {"frequency_cm-1": 79, "symmetry": "Ag", "relative_intensity": null, "raman_active": true, "kinetic_energy": "Pb 56%, Cs 25%"}, {"frequency_cm-1": 79, "symmetry": "B3u (∥ a)", "relative_intensity": 0, "raman_active": false, "kinetic_energy": "Cs 60%, Pb 32%"}, {"frequency_cm-1": 85, "symmetry": "B1u (∥ c)", "relative_intensity": 0, "raman_active": false, "kinetic_energy": "Cs 69%, Pb 25%"}, {"frequency_cm-1": 88, "symmetry": "B2g", "relative_intensity": null, "raman_active": true, "kinetic_energy": "Pb 54%, Cs 38%"}, {"frequency_cm-1": 99, "symmetry": "Ag", "relative_intensity": null, "raman_active": true, "kinetic_energy": "O 47%, Cs 30%"}, {"frequency_cm-1": 116, "symmetry": "B3u (∥ a)", "relative_intensity": 21, "raman_active": false, "kinetic_energy": "O 58%, P 19%, Pb 16%", "motion": "shifts PO₄ groups"}, {"frequency_cm-1": 120, "symmetry": "B3g", "relative_intensity": null, "raman_active": true, "kinetic_energy": "O 94%", "motion": "turns PO₄ groups"}, {"frequency_cm-1": 122, "symmetry": "B1u (∥ c)", "relative_intensity": 8, "raman_active": false, "kinetic_energy": "O 79%"}, {"frequency_cm-1": 123, "symmetry": "B2u (∥ b)", "relative_intensity": 2, "raman_active": false, "kinetic_energy": "O 92%", "motion": "turns PO₄ groups"}, {"frequency_cm-1": 126, "symmetry": "B1g", "relative_intensity": null, "raman_active": true, "kinetic_energy": "O 91%", "motion": "turns PO₄ groups"}, {"frequency_cm-1": 133, "symmetry": "Au", "relative_intensity": null, "raman_active": false, "kinetic_energy": "O 90%", "motion": "turns PO₄ groups"}, {"frequency_cm-1": 144, "symmetry": "B2g", "relative_intensity": null, "raman_active": true, "kinetic_energy": "O 62%, P 29%", "motion": "shifts PO₄ groups"}, {"frequency_cm-1": 149, "symmetry": "B1g", "relative_intensity": null, "raman_active": true, "kinetic_energy": "O 68%, P 24%", "motion": "shifts PO₄ groups"}, {"frequency_cm-1": 151, "symmetry": "B3g", "relative_intensity": null, "raman_active": true, "kinetic_energy": "O 69%, P 26%", "motion": "shifts PO₄ groups"}, {"frequency_cm-1": 159, "symmetry": "B2g", "relative_intensity": null, "raman_active": true, "kinetic_energy": "O 77%", "motion": "turns PO₄ groups"}, {"frequency_cm-1": 159, "symmetry": "B1u (∥ c)", "relative_intensity": 8, "raman_active": false, "kinetic_energy": "O 54%, P 24%, Pb 21%", "motion": "shifts PO₄ groups"}, {"frequency_cm-1": 164, "symmetry": "Ag", "relative_intensity": null, "raman_active": true, "kinetic_energy": "O 58%, P 27%, Pb 15%", "motion": "shifts PO₄ groups"}, {"frequency_cm-1": 188, "symmetry": "B3u (∥ a)", "relative_intensity": 0, "raman_active": false, "kinetic_energy": "O 55%, P 32%", "motion": "shifts PO₄ groups"}, {"frequency_cm-1": 206, "symmetry": "B1u (∥ c)", "relative_intensity": 1, "raman_active": false, "kinetic_energy": "O 67%, P 16%, Pb 16%", "motion": "stretches Pb–O"}, {"frequency_cm-1": 213, "symmetry": "B2g", "relative_intensity": null, "raman_active": true, "kinetic_energy": "O 59%, P 31%", "motion": "shifts PO₄ groups"}, {"frequency_cm-1": 216, "symmetry": "B2u (∥ b)", "relative_intensity": 17, "raman_active": false, "kinetic_energy": "O 83%", "motion": "turns PO₄ groups"}, {"frequency_cm-1": 217, "symmetry": "Ag", "relative_intensity": null, "raman_active": true, "kinetic_energy": "O 85%", "motion": "turns PO₄ groups"}, {"frequency_cm-1": 218, "symmetry": "B3u (∥ a)", "relative_intensity": 3, "raman_active": false, "kinetic_energy": "O 87%", "motion": "turns PO₄ groups"}, {"frequency_cm-1": 224, "symmetry": "Au", "relative_intensity": null, "raman_active": false, "kinetic_energy": "O 84%", "motion": "turns PO₄ groups"}, {"frequency_cm-1": 232, "symmetry": "B3g", "relative_intensity": null, "raman_active": true, "kinetic_energy": "O 93%", "motion": "turns PO₄ groups"}, {"frequency_cm-1": 241, "symmetry": "B1g", "relative_intensity": null, "raman_active": true, "kinetic_energy": "O 93%", "motion": "turns PO₄ groups"}, {"frequency_cm-1": 390, "symmetry": "Ag", "relative_intensity": null, "raman_active": true, "kinetic_energy": "O 96%", "motion": "bends PO₄ groups"}, {"frequency_cm-1": 392, "symmetry": "B2u (∥ b)", "relative_intensity": 8, "raman_active": false, "kinetic_energy": "O 100%", "motion": "bends PO₄ groups"}, {"frequency_cm-1": 399, "symmetry": "B3g", "relative_intensity": null, "raman_active": true, "kinetic_energy": "O 100%", "motion": "bends PO₄ groups"}, {"frequency_cm-1": 399, "symmetry": "B3u (∥ a)", "relative_intensity": 2, "raman_active": false, "kinetic_energy": "O 93%", "motion": "bends PO₄ groups"}, {"frequency_cm-1": 402, "symmetry": "Au", "relative_intensity": null, "raman_active": false, "kinetic_energy": "O 100%", "motion": "bends PO₄ groups"}, {"frequency_cm-1": 408, "symmetry": "B1g", "relative_intensity": null, "raman_active": true, "kinetic_energy": "O 100%", "motion": "bends PO₄ groups"}, {"frequency_cm-1": 409, "symmetry": "B2g", "relative_intensity": null, "raman_active": true, "kinetic_energy": "O 98%", "motion": "bends PO₄ groups"}, {"frequency_cm-1": 433, "symmetry": "B1u (∥ c)", "relative_intensity": 0, "raman_active": false, "kinetic_energy": "O 95%", "motion": "bends PO₄ groups"}, {"frequency_cm-1": 532, "symmetry": "Au", "relative_intensity": null, "raman_active": false, "kinetic_energy": "O 72%, P 28%", "motion": "bends PO₄ groups"}, {"frequency_cm-1": 532, "symmetry": "B2u (∥ b)", "relative_intensity": 10, "raman_active": false, "kinetic_energy": "O 72%, P 28%", "motion": "bends PO₄ groups"}, {"frequency_cm-1": 537, "symmetry": "B1g", "relative_intensity": null, "raman_active": true, "kinetic_energy": "O 73%, P 27%", "motion": "bends PO₄ groups"}, {"frequency_cm-1": 537, "symmetry": "B3g", "relative_intensity": null, "raman_active": true, "kinetic_energy": "O 74%, P 26%", "motion": "bends PO₄ groups"}, {"frequency_cm-1": 538, "symmetry": "Ag", "relative_intensity": null, "raman_active": true, "kinetic_energy": "O 78%, P 22%", "motion": "bends PO₄ groups"}, {"frequency_cm-1": 539, "symmetry": "B2g", "relative_intensity": null, "raman_active": true, "kinetic_energy": "O 78%, P 22%", "motion": "bends PO₄ groups"}, {"frequency_cm-1": 545, "symmetry": "B3u (∥ a)", "relative_intensity": 15, "raman_active": false, "kinetic_energy": "O 78%, P 22%", "motion": "bends PO₄ groups"}, {"frequency_cm-1": 547, "symmetry": "B1u (∥ c)", "relative_intensity": 9, "raman_active": false, "kinetic_energy": "O 82%, P 18%", "motion": "bends PO₄ groups"}, {"frequency_cm-1": 560, "symmetry": "B1u (∥ c)", "relative_intensity": 8, "raman_active": false, "kinetic_energy": "O 79%, P 20%", "motion": "bends PO₄ groups"}, {"frequency_cm-1": 570, "symmetry": "Ag", "relative_intensity": null, "raman_active": true, "kinetic_energy": "O 80%, P 19%", "motion": "bends PO₄ groups"}, {"frequency_cm-1": 585, "symmetry": "B3u (∥ a)", "relative_intensity": 3, "raman_active": false, "kinetic_energy": "O 84%, P 16%", "motion": "bends PO₄ groups"}, {"frequency_cm-1": 596, "symmetry": "B2g", "relative_intensity": null, "raman_active": true, "kinetic_energy": "O 85%", "motion": "bends PO₄ groups"}, {"frequency_cm-1": 905, "symmetry": "Ag", "relative_intensity": null, "raman_active": true, "kinetic_energy": "O 98%", "motion": "stretches P–O symmetrically"}, {"frequency_cm-1": 908, "symmetry": "B2g", "relative_intensity": null, "raman_active": true, "kinetic_energy": "O 99%", "motion": "stretches P–O symmetrically"}, {"frequency_cm-1": 909, "symmetry": "B1u (∥ c)", "relative_intensity": 2, "raman_active": false, "kinetic_energy": "O 99%", "motion": "stretches P–O symmetrically"}, {"frequency_cm-1": 910, "symmetry": "B3u (∥ a)", "relative_intensity": 0, "raman_active": false, "kinetic_energy": "O 99%", "motion": "stretches P–O symmetrically"}, {"frequency_cm-1": 954, "symmetry": "B1g", "relative_intensity": null, "raman_active": true, "kinetic_energy": "O 56%, P 44%", "motion": "stretches P–O antisymmetrically"}, {"frequency_cm-1": 955, "symmetry": "Au", "relative_intensity": null, "raman_active": false, "kinetic_energy": "O 55%, P 45%", "motion": "stretches P–O antisymmetrically"}, {"frequency_cm-1": 957, "symmetry": "B3g", "relative_intensity": null, "raman_active": true, "kinetic_energy": "O 55%, P 45%", "motion": "stretches P–O antisymmetrically"}, {"frequency_cm-1": 958, "symmetry": "B2u (∥ b)", "relative_intensity": 100, "raman_active": false, "kinetic_energy": "O 55%, P 45%", "motion": "stretches P–O antisymmetrically"}, {"frequency_cm-1": 961, "symmetry": "B3u (∥ a)", "relative_intensity": 47, "raman_active": false, "kinetic_energy": "O 58%, P 42%", "motion": "stretches P–O antisymmetrically"}, {"frequency_cm-1": 964, "symmetry": "Ag", "relative_intensity": null, "raman_active": true, "kinetic_energy": "O 56%, P 44%", "motion": "stretches P–O antisymmetrically"}, {"frequency_cm-1": 976, "symmetry": "B2g", "relative_intensity": null, "raman_active": true, "kinetic_energy": "O 55%, P 45%", "motion": "stretches P–O antisymmetrically"}, {"frequency_cm-1": 977, "symmetry": "B1u (∥ c)", "relative_intensity": 4, "raman_active": false, "kinetic_energy": "O 57%, P 43%", "motion": "stretches P–O antisymmetrically"}, {"frequency_cm-1": 1030, "symmetry": "Ag", "relative_intensity": null, "raman_active": true, "kinetic_energy": "O 57%, P 43%", "motion": "stretches P–O antisymmetrically"}, {"frequency_cm-1": 1045, "symmetry": "B1u (∥ c)", "relative_intensity": 51, "raman_active": false, "kinetic_energy": "O 56%, P 44%", "motion": "stretches P–O antisymmetrically"}, {"frequency_cm-1": 1058, "symmetry": "B3u (∥ a)", "relative_intensity": 7, "raman_active": false, "kinetic_energy": "O 56%, P 44%", "motion": "stretches P–O antisymmetrically"}, {"frequency_cm-1": 1060, "symmetry": "B2g", "relative_intensity": null, "raman_active": true, "kinetic_energy": "O 56%, P 44%", "motion": "stretches P–O antisymmetrically"}]}, "ground_state": {"method": "r²SCAN", "program": "dft", "energy_above_hull_meV_per_atom": 0, "magnetic_order": "none"}, "notes_on_the_results": {"notes": ["The Born charges, as means over directions and each element's atoms, are 1.41 for Cs, 2.97 for Pb, 3.15 for P and −1.88 for O. A line's dipole needn't follow from the mean Born charges, since their principal values run from 2.67 to 3.90 for P and from −3.07 to −1.03 for O."]}, "run_times": {"this_property": ["r²SCAN DFPT Γ-point phonons, permittivity and Born charges with their ground state (28 atoms, 24 k-points, further k-points of its own for the field's response): 71 s on 16 vCPUs (AMD EPYC)."]}}